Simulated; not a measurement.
{"formula": "CuAlTeSe", "space_group": "Cc", "property": "point defect", "of": {"defect": "Te vacancy"}, "method": {"name": "r²SCAN supercell at one k-point, searched from several starting structures in PBEsol, corrected for its size, and set against HSE06's band edges", "program": "VASP 6.6.1, with our DFT code for the band edges and the permittivity, and pydefect 0.10.1 for the correction", "known_error": "Seven anion vacancies' levels were 0.6 eV from measured ones on average; formation energies were 0.5 eV off for Schottky and Frenkel pairs, nearly all in halides, and a like calculation of neutral oxygen vacancies was 0.8 eV off."}, "notes": ["Charges from +2 to −4 were calculated, in a supercell of 48 atoms whose images lie 10.8 Å apart. There, at one mean-value k-point, away from Γ, VASP relaxed 22 defect structures with PBEsol, and then, with r²SCAN, the best at each charge that the defect held. A relaxation stops, often at its first step in the second functional, once it is predicted to gain under 4 meV more in the first or 8 meV in the second, and that gain is counted. One that runs out of steps may have up to 50 meV left. The size correction (after Kumagai and Oba) uses a static permittivity of 9.6 to 9.9 by axis.", "The remaining notes are on the crystal's structure and ground state.", "r²SCAN puts Cu's and Ag's filled d levels too high, so such a compound's gap is typically 0.6 to 1.1 eV too narrow, and can close."], "caution": "Some of these results are doubtful; see the notes after them.", "values": {"host_band_gap_eV": 2.16, "stable_charges": [2, 0, -2], "further_charges_may_be_stable": true, "transition_levels": [{"charges": "+2/0", "above_valence_band_eV": 0.54, "below_conduction_band_eV": 1.62}, {"charges": "0/-2", "above_valence_band_eV": 1.7, "below_conduction_band_eV": 0.46}], "formation_energy_with_fermi_level_at_valence_band_top_eV": {"+2": 1.62, "+1": 2.67, "0": 2.69, "-1": 4.71, "-2": 6.09}, "formation_energy_with_fermi_level_in_mid_gap_eV": 2.69, "growth_for_these_energies": {"favours_the_defect": "most", "chemical_potentials_from_elements_at_0_K_eV": {"Te": -0.32}, "in_equilibrium_with": ["the phases into which the crystal would decompose, in its place", "elemental Cu", "solid CuAlSe₂ from the Materials Project", "solid CuAlTe₂ from the Materials Project", "solid Al₂TeSe₂ (structure by analogy)"]}, "opposite_growth": {"chemical_potentials_from_elements_at_0_K_eV": {"Te": -0.04}, "in_equilibrium_with": ["the phases into which the crystal would decompose, in its place", "solid CuAlSe₂ from the Materials Project", "solid CuAlTe₂ from the Materials Project", "solid Al₂TeSe₂ (structure by analogy)", "solid CuTe from our own calculations"], "adds_to_formation_energy_eV": 0.27}}, "structure": {"cell": {"a": 8.228, "b": 8.225, "c": 7.037, "beta": 124.99}, "sites": [["Cu", "4a", 0, 0.1375, 0], ["Al", "4a", 0.0245, 0.3869, 0.499], ["Te", "4a", 0.1355, 0.1218, 0.7498], ["Se", "4a", 0.1385, 0.3758, 0.2491]], "relaxed_in": "r²SCAN", "starting_structure": "a calculated one from the Open Quantum Materials Database"}, "ground_state": {"method": "r²SCAN", "program": "our DFT code", "energy_above_hull_meV_per_atom": 16, "magnetic_order": "none"}, "notes_on_the_results": {"notes": ["Aligned by the mean electrostatic potential, HSE06's valence-band top lies 0.59 eV below r²SCAN's, and its conduction-band bottom 0.06 eV above r²SCAN's, whose gap is 1.52 eV with the supercell's settings. These values leave out spin–orbit coupling, which narrows the ground state's gap by 0.05 eV. Unless it is said below, a deep level stays put while those edges move, so its depth changes by that edge's shift.", "The level (+2/0) takes more than one electron at once (negative U), and there the charge +1 lies 0.52 eV higher. The level (0/−2) takes more than one electron at once (negative U), and there the charge −1 lies 0.31 eV higher.", "At a charge of +2, one Al atom nearby moves 1.3 Å away from the site, and then has 2 Se at 2.38 Å, 1 Te at 2.61 Å and 2 Cu at 2.69 to 2.83 Å, while one other Al atom moves 1.2 Å away from the site. At a charge of 0, its 2 nearest Cu (at first 2.57 Å away) move about 0.55 Å outwards, and its 2 nearest Al (at first 2.62 Å away) move about 0.5 Å inwards. At a charge of −2, one Al atom nearby moves 2.0 Å, into the empty site, and then has 2 Cu at 2.42 to 2.47 Å and 1 Al at 2.69 Å. At a charge of −3, with one unpaired electron and 50% of the atoms' spin on two Al and two Cu, one Cu atom nearby moves 2.5 Å, into the empty site, and then has 2 Al at 2.31 Å and 1 Cu at 2.44 Å, while one other Cu atom moves 1.7 Å.", "These energies put the crystal 16 meV per atom above its competing phases of other formulas, which is within the functional's error, so it is taken as level with them, which narrows the chemical potentials' range or fixes them.", "The following capture's numbers are only for information, and aren't settled, since its level may in truth be shallow. At a charge of −2 the defect can capture a hole from the valence-band top, which frees 1.39 eV. The atoms then rearrange, by 18.6 amu^½ Å in mass-weighted distance, and give 0.36 eV to phonons, so the emission peaks at 1.02 eV. Of that relaxation, 0.05 eV is the correction for the cell's size, mostly for the ions' polarisation beyond it. The motion and its forces are only those within the cell. An atom moves by 1.5 Å or more, so that distance is too long if a like site lies nearer. By the forces that set off that motion, the phonons' mean energy is 11 meV, and so the Huang–Rhys factor is 33. That makes the band 0.15 eV wide at half its height in the cold, and 0.33 eV at 300 K. The two states' parabolas cross 0.72 eV up, which is the classical barrier to capture without light. Any error in HSE06's gap passes into these energies. This capture is at the level (−1/−2), 1.39 eV above the valence-band top and 0.78 eV below the conduction-band bottom. That isn't among the levels above, since the state at a charge of −1 misses being stable by 0.31 eV where it comes nearest. In that state, with one unpaired electron and 50% of the atoms' spin on two Al, its 2 nearest Cu (at first 2.57 Å away) move about 0.45 Å outwards, and its 2 nearest Al (at first 2.62 Å away) move about 0.6 Å inwards.", "At a charge of −3 the defect has more electrons than its kind usually holds. The extra electrons may be trapped on the host's atoms beside it, and no run shows whether they would be lower if trapped far away.", "A charge more negative than −2 would be unusual for this defect, and isn't counted. Whether a charge more negative than −2 is stable isn't known, since that turns on an energy that this method can't give.", "These numbers aren't settled, and are only for information. With the Fermi level at the valence-band top, the formation energy came out at 8.21 eV at a charge of −3 and 11.59 eV at −4. Counted from the valence-band top, the runs put the level (−2/−3) at 2.11 eV.", "The level (+2/0) lies inside r²SCAN's own valence band, and would leave the gap if it moved with that edge to HSE06's. At a charge of −2 it has in effect become Al on Te's site beside a vacancy of Al. At a charge of −3 it has in effect become Cu on Te's site beside a vacancy of Cu. No barrier to that change was calculated, so a plain vacancy may persist, with other levels. Only the nearest neighbours are listed, so longer bonds may be left out."]}, "run_times": {"this_property": ["Our DFT code, r²SCAN single point (8 atoms, 60 k-points): 10 s on 4 vCPUs (Intel Xeon).", "Our DFT code, HSE06 single point with band energies (8 atoms, 60 k-points, bands at 3 k-points): 89 s on 16 vCPUs (Intel Xeon).", "Our DFT code, r²SCAN single point with band energies (8 atoms, 100 k-points, bands at 4 k-points): 20 s on 4 vCPUs (Intel Xeon).", "Our DFT code, r²SCAN DFPT Γ-point phonons, permittivity and Born charges with their ground state (8 atoms, 75 k-points, 320-point k-mesh for the density and further k-points of its own for the field's response): 83 s on 16 vCPUs (AMD EPYC).", "pydefect, finite-size charge corrections, 26 runs: 2 to 3 s each on 4 vCPUs, summing to 53 s.", "Its runs, timed or not, include those on the perfect crystal, and any on an element, but not those behind its hull of competing phases."]}}